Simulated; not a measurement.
{"formula": "KErS2", "space_group": "R-3m", "property": "Bader charges", "method": {"name": "r²SCAN+rVV10, with Bader's analysis of the density", "program": "our DFT code", "known_error": "In our tests on ten compounds of lanthanides with 4f in the core, our DFT code's charge on the lanthanide was 0.03 to 0.08 e higher than VASP's, and no other element's differed by more."}, "notes": ["A Bader charge is not an oxidation state: in a salt it's usually smaller, and in an alloy it also counts how the atoms share the space.", "Our own script averages the atoms' charges, and gives any maximum of the density on a bond between two like atoms of a non-metal or metalloid to those atoms.", "The remaining notes are on the crystal's structure and ground state.", "Er is calculated as trivalent, with its 4f electrons held in the core, so their moment and levels are left out. Its PAW file is pslibrary's, regenerated with an added f projector that was set by agreement with VASP.", "The gap in r²SCAN+rVV10 is usually too narrow, but the 4f levels that are left out, above all Pr's and Tb's, can really lie inside a wide gap, and make the real one narrower still."], "structure": {"cell": {"a": 3.978, "c": 21.777}, "sites": [["K", "3a", 0, 0, 0], ["Er", "3b", 0, 0, 0.5], ["S", "6c", 0, 0, 0.2341]], "relaxed_in": "r²SCAN+rVV10", "starting_structure": "a measured one from the Crystallography Open Database"}, "values": {"mean_charges_e": {"K": 0.8, "Er": 1.98, "S": -1.39}, "mean_basin_volumes_Å3": {"K": 20.4, "Er": 14.8, "S": 32.1}}, "ground_state": {"method": "r²SCAN+rVV10", "program": "our DFT code", "energy_above_hull_meV_per_atom": 0, "magnetic_order_without_4f_moments": "none"}, "run_times": {"this_property": ["Our DFT code, r²SCAN+rVV10 single point with Bader charges (4 atoms, 400 k-points): 8 s on 4 vCPUs (AMD EPYC)."]}}